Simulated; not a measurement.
{"formula": "WB4", "space_group": "P6_3/mmc", "property": "the elastic constants, and the bulk, shear and Young's moduli", "method": {"name": "small strains, starting from the crystal as relaxed in r²SCAN", "program": "our DFT code", "run_in": "r²SCAN", "as_run": ["Our DFT code strained the relaxed crystal, in r²SCAN."], "in_general": "The cell is strained slightly along each independent direction, its atoms are relaxed, and the elastic constants are read from the stresses, in the ground state's own method and magnetic order. The moduli are Hill's means for a dense polycrystal at 0 K. They say how a perfect crystal gives at first, and nothing of when it yields or breaks. Our DFT code, VASP or ABINIT gives the forces and stresses, and our own scripts fit the constants to them. Outside our DFT code they also relax the atoms, and they correct VASP's stress for its cutoff.", "caveats": ["Two compounds called WB₄ have this group. This is the stoichiometric one, made under high pressure, and a model of the usual one, which is about WB₄.₂, is calculated apart."]}, "notes": ["Our DFT code strained the relaxed crystal, in r²SCAN."], "structure": {"cell": {"a": 2.951, "c": 10.953}, "sites": [["W", "2c", "1/3", "2/3", 0.25], ["B", "4f", "1/3", "2/3", 0.0458], ["B", "4f", "1/3", "2/3", 0.6112]], "relaxed_in": "r²SCAN", "starting_structure": "a calculated one from the Open Quantum Materials Database"}, "values": {"bulk_modulus_in_GPa": 305, "shear_modulus_in_GPa": 230, "Young's_modulus_in_GPa": 552}, "notes_on_the_results": {"notes": ["Elastic constants in GPa (atoms relaxed under strains of about 2%, x along a and y in the plane of a and b): C₁₁ = 581, C₁₂ = 118, C₁₃ = 101, C₃₃ = 1019, C₄₄ = 175.", "A polycrystal, by Hill's mean: bulk modulus 305 GPa, shear modulus 230 GPa, Young's modulus 552 GPa, Poisson's ratio 0.20."]}, "run_times": {"this_calculation": ["Our DFT code, r²SCAN relaxation in a fixed cell for the elastic constants, 4 runs (10 atoms, 3,703 k-points): from 14 s (3 steps) to 92 s (6 steps) on 16 vCPUs (AMD EPYC), summing to 3.2 min."]}}